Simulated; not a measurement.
{"formula": "MgZn7Se8", "space_group": "F-43m", "property": "a dopant's or impurity's charge states, levels and formation energy", "of": {"defect": "Re on Zn's site", "site": ["Zn", "4b", 0.5, 0.5, 0.5]}, "series": ["Guests on Zn's site in MgZn7Se8 (F-43m)", "Re on Zn's site in different crystals"], "results": {"r²SCAN": {"method": {"name": "r²SCAN supercell at one k-point, searched from several starting structures in PBEsol, corrected for its size, and set against HSE06's band edges, with the energies of the states that are stable or nearly so from a larger supercell of 128 atoms", "program": "VASP 6.6.1 for the supercells and the alignment of the band edges, and our DFT code for the host's permittivities, gap in HSE06 and competing phases, with our own scripts for the search, the relaxations and the size correction", "known_error": "As it's run here, against 33 measured levels of 4d and 5d metals on a site (21 in Si or Ge), this method was 0.18 eV off on average, or 14% of the gap (35% at worst), and mostly too high, where guessing mid-gap is 26% off. Any that it didn't find in the gap (5) count as at its edge. That passed our mark. The tests of the method as it's run here weren't blind: the calculation, and our rules for which values count, were refined after results on those cases had been seen, though nothing was fitted to them. Formation energies were checked only for 8 interstitial 3d metals in Si, and were 0.43 eV (16%) from measured ones on average, and mostly too low.", "formation_energies": "They are VASP's, all raised by 0.05 eV, which is our DFT code's difference from it on single points at a charge of +1, each with its own elements. That is because VASP's PAW files here are lighter."}, "values": {"host_band_gap_in_HSE06_eV": 2.5, "stable_charges": [3, 2, 1, 0], "transition_levels": [{"charges": "+3/+2", "above_valence_band_eV": 0.22, "below_conduction_band_eV": 2.28}, {"charges": "+2/+1", "above_valence_band_eV": 0.64, "below_conduction_band_eV": 1.86}, {"charges": "+1/0", "above_valence_band_eV": 1.68, "below_conduction_band_eV": 0.82}], "formation_energy_with_fermi_level_at_valence_band_top_eV": {"+4": 2.91, "+3": 2.23, "+2": 2.45, "+1": 3.08, "0": 4.76, "-1": 7.66}, "formation_energy_with_fermi_level_in_mid_gap_eV": 4.33, "growth_for_these_energies": {"chemical_potentials_from_elements_at_0_K_eV": {"Re": 0.0, "Zn": 0.0}}, "unpaired_electrons": {"+3": 2, "+2": 1, "+1": 0, "0": 5}, "capture_of_a_carrier": {"charge_before": 2, "captures": "electron", "zero_phonon_line_eV": 1.86, "relaxation_energy_eV": 0.2, "mean_phonon_energy_meV": 23, "huang_rhys_factor": 8.6, "classical_barrier_to_nonradiative_capture_eV": 3.44, "emission_peak_if_radiative_eV": 1.66, "emission_width_at_300_K_eV": 0.25}}, "bader_charges": {"method": "Bader's partition of r²SCAN's density in our DFT code, on VASP's structures and spins, in units of e. They are usually much smaller than formal charges.", "by_the_cell's_charge": {"+3": {"guest": 1.05, "atom_that_it_replaces": 0.84, "nearest_neighbours": [{"element": "Se", "count": 4, "mean_charge": -0.6, "in_the_perfect_crystal": -0.84}]}, "+2": {"guest": 0.95, "atom_that_it_replaces": 0.84, "nearest_neighbours": [{"element": "Se", "count": 4, "mean_charge": -0.66, "in_the_perfect_crystal": -0.84}]}, "+1": {"guest": 0.82, "atom_that_it_replaces": 0.84, "nearest_neighbours": [{"element": "Se", "count": 4, "mean_charge": -0.72, "in_the_perfect_crystal": -0.84}]}, "0": {"guest": 0.74, "atom_that_it_replaces": 0.84, "nearest_neighbours": [{"element": "Se", "count": 4, "mean_charge": -0.82, "in_the_perfect_crystal": -0.84}]}}}, "second_code": {"method": "Our DFT code repeated the stable states in r²SCAN as single points on VASP's structures and spins, with its own PAW files and its own energies of the elements. It then searched each for a lower electronic state, with the spin free and the atoms held. The structures, the band edges, any change in a larger supercell and any hydrogen-like estimate are taken from the first calculation, so those aren't checked.", "levels_above_valence_band": {"(+3/+2)": {"VASP_eV": 0.22, "dft_eV": 0.24, "difference_as_percent_of_the_gap": 0.7}, "(+2/+1)": {"VASP_eV": 0.64, "dft_eV": 0.67, "difference_as_percent_of_the_gap": 1.2}, "(+1/0)": {"VASP_eV": 1.68, "dft_eV": 1.66, "difference_as_percent_of_the_gap": -0.9}}, "formation_energy_from_the_elements_in_mid_gap": {"VASP_eV": 4.28, "dft_eV": 4.33, "difference_as_percent": 1.1}, "search_by_charge": {"+3": "It found no state more than 0.05 eV lower.", "+2": "It found no state more than 0.05 eV lower.", "+1": "It found no state more than 0.05 eV lower.", "0": "It found no state more than 0.05 eV lower."}}, "g0w0": {"method": "Our DFT code ran G₀W₀ from r²SCAN, without spin–orbit coupling, on the host's own cell, with a k-mesh of 2×2×2, and on the defect's closed shells, with the supercell's 64 sites and one k-point. A closed shell's quasiparticle gives the level with the atoms held, and our own code corrects that for the cell's size, taking its charge as a point. VASP's energy of the relaxation that follows is added where an electron leaves, and subtracted where one arrives. A level that takes several electrons at once is the mean of its steps. These levels weren't converged in the cell's size or checked against measurements, and a d or f level can depend strongly on the functional from which G₀W₀ starts.", "host's_gap_eV": 2.88, "levels": {"(+2/+1)": {"r²SCAN's_level_as_percent_of_HSE06's_gap": 26, "G₀W₀'s_level_above_its_valence_band_eV": 0.87, "as_percent_of_its_gap": 30, "steps": [{"from_charge": 1, "to_charge": 2, "G₀W₀'s_level_with_the_atoms_held_eV": 0.7, "r²SCAN's_relaxation_energy_eV": 0.22, "change_in_a_larger_supercell_eV": -0.06}]}}}}, "HSE06": {"method": {"name": "HSE06 supercell at one k-point, with the atoms relaxed from where r²SCAN left them after a search in PBEsol, and corrected for its size, with r²SCAN's changes of energy in a larger supercell of 128 atoms", "program": "Our DFT code, after the semilocal runs in VASP 6.6.1, with our own scripts for the search, the relaxations and the size correction", "known_error": "As it's run here, against 33 measured levels of 4d and 5d metals on a site (21 in Si or Ge), this method was 0.12 eV off on average, or 10% of the gap (32% at worst), and mostly too high, where guessing mid-gap is 26% off. Any that it didn't find in the gap (6) count as at its edge. That passed our mark. The tests of the method as it's run here weren't blind: the calculation, and our rules for which values count, were refined after results on those cases had been seen, though nothing was fitted to them."}, "values": {"host_band_gap_eV": 2.5, "stable_charges": [3, 2, 1, 0], "transition_levels": [{"charges": "+3/+2", "above_valence_band_eV": 0.05, "below_conduction_band_eV": 2.45}, {"charges": "+2/+1", "above_valence_band_eV": 0.54, "below_conduction_band_eV": 1.95}, {"charges": "+1/0", "above_valence_band_eV": 1.48, "below_conduction_band_eV": 1.02}], "capture_of_a_carrier": {"charge_before": 2, "captures": "electron", "zero_phonon_line_eV": 1.95, "relaxation_energy_eV": 0.23, "mean_phonon_energy_meV": 23, "huang_rhys_factor": 9.7, "classical_barrier_to_nonradiative_capture_eV": 3.25, "emission_peak_if_radiative_eV": 1.72, "emission_width_at_300_K_eV": 0.26}}}, "DD-RSH-CAM": {"method": {"name": "DD-RSH-CAM supercell at one k-point, with the atoms relaxed from where r²SCAN left them after a search in PBEsol, and corrected for its size, with r²SCAN's changes of energy in a larger supercell of 128 atoms", "program": "Our DFT code, after the semilocal runs in VASP 6.6.1, with our own scripts for the search, the relaxations and the size correction", "known_error": "As it's run here, against 31 measured levels of 4d and 5d metals on a site (21 in Si or Ge), this method was 0.17 eV off on average, or 13% of the gap (32% at worst), and mostly too high, where guessing mid-gap is 25% off. Any that it didn't find in the gap (6) count as at its edge. That passed our mark. It gave no value for 2 more. The tests of the method as it's run here weren't blind: the calculation, and our rules for which values count, were refined after results on those cases had been seen, though nothing was fitted to them."}, "values": {"host_band_gap_eV": 3.2, "stable_charges": [3, 2, 1, 0], "transition_levels": [{"charges": "+3/+2", "above_valence_band_eV": 0.27, "below_conduction_band_eV": 2.93}, {"charges": "+2/+1", "above_valence_band_eV": 0.77, "below_conduction_band_eV": 2.43}, {"charges": "+1/0", "above_valence_band_eV": 1.45, "below_conduction_band_eV": 1.75}], "capture_of_a_carrier": {"charge_before": 2, "captures": "electron", "zero_phonon_line_eV": 2.43, "relaxation_energy_eV": 0.24, "mean_phonon_energy_meV": 24, "huang_rhys_factor": 9.8, "classical_barrier_to_nonradiative_capture_eV": 5.07, "emission_peak_if_radiative_eV": 2.19, "emission_width_at_300_K_eV": 0.27}}}}, "agreement": "The functionals r²SCAN, HSE06 and DD-RSH-CAM agree that this defect can turn positive (a donor level), and that it is stable at a charge of +3, +2, +1 and 0. A level counts here however deep it is, and needn't dope the crystal. Of the levels that can be compared, (+1/0) differs most: r²SCAN, HSE06 and DD-RSH-CAM put it 67%, 59% and 45% of the way up their gaps, and differ by 22% of the gap. These results aren't independent: the hybrids start from r²SCAN's structures and spins, or from each other's, and try no other charge, and r²SCAN takes HSE06's band edges.", "formation_energy_from_the_elements_in_mid_gap": {"about": "The guest comes from its element at 0 K, and any atom that it replaces returns to its own, so no compound limits their chemical potentials. The Fermi level is in the middle of HSE06's gap, and each method has its own lowest charge there. The elements have r²SCAN's structures and magnetic orders in each method, but for weak moments and moves worth under 0.05 eV, and any change that r²SCAN found in a larger supercell is added in each. Unless it's noted otherwise, the r²SCAN and rev-vdW-DF2 values are VASP's, shifted by our DFT code's difference from it on single points in r²SCAN. The HSE06 value comes from the same code and supercells as its levels, with no dispersion forces. The rev-vdW-DF2 value comes from single points in VASP on r²SCAN's structures and spins, at each charge within 0.5 eV of the lowest in r²SCAN. HSE06's and rev-vdW-DF2's formation energies haven't been checked against measurements. HSE06's value rests on elemental Re, and a hybrid is poorly suited to a metal with partly filled d bands.", "r²SCAN": {"program": "VASP, shifted towards our DFT code", "charge": 1, "energy_eV": 4.33}, "HSE06": {"program": "our DFT code", "charge": 1, "energy_eV": 4.28, "by_charge_with_fermi_level_at_valence_band_top_eV": {"+3": 2.44, "+2": 2.49, "+1": 3.03, "0": 4.51}}, "rev-vdW-DF2": {"program": "VASP, shifted towards our DFT code", "charge": 1, "energy_eV": 4.42}, "agreement": {"on_the_sign": "they agree", "spread_eV": 0.14, "spread_as_percent_of_the_mean_size": 3}}, "explaining_quantities": {"about": "These are for the first supercell, and the charges that came out stable, except those whose energy is only an estimate. Each functional relaxes from the last one's structure, and stops once it's predicted to gain under 8 meV more (16 in r²SCAN, after its first step), so distances may be a few hundredths of an Å off its own minimum, or still the last one's. One k-point can split bonds that should be equal, by as much as 6% for a soft centre in a narrow gap, and so a splitting of that size doesn't show a real distortion. A guest's move off its site may be false too. Orbitals are Kohn–Sham ones at the supercell's one k-point, which misses the band edges, and count from that functional's own valence-band top with no correction for the cell's charge, so they aren't transition levels. The nearest atoms needn't all be bonded.", "host_band_edges_on_r²SCAN's_structure_with_the_mean_potentials_aligned": {"r²SCAN": {"valence_band_top_eV": 0.0, "conduction_band_bottom_eV": 1.95}, "HSE06": {"valence_band_top_eV": -0.34, "conduction_band_bottom_eV": 2.16}}, "host_static_permittivity_in_r²SCAN_principal_values": [9.2, 9.2, 9.2], "r²SCAN": {"moments_and_shares": "within VASP's atomic spheres", "nearest_atoms_of_the_replaced_atom_Å": {"Se": [2.47, 2.47, 2.47, 2.47]}, "by_charge": {"+3": {"nearest_atoms_Å": {"Se": [2.35, 2.37, 2.37, 2.38]}, "guest_off_its_site_Å": 0.03, "largest_move_of_a_host_atom_Å": 0.18, "the_cell's_moment_μB": 2, "moment_on_the_guest_μB": 1.38, "highest_filled_orbital": {"eV": -0.21, "percent_on_the_guest": 23}, "lowest_empty_orbital": {"eV": 0.76, "percent_on_the_guest": 66}}, "+2": {"nearest_atoms_Å": {"Se": [2.41, 2.42, 2.42, 2.42]}, "guest_off_its_site_Å": 0.03, "largest_move_of_a_host_atom_Å": 0.11, "the_cell's_moment_μB": 1, "moment_on_the_guest_μB": 0.75, "highest_filled_orbital": {"eV": 0.5, "percent_on_the_guest": 66}, "lowest_empty_orbital": {"eV": 0.84, "percent_on_the_guest": 69}}, "+1": {"nearest_atoms_Å": {"Se": [2.43, 2.44, 2.44, 2.45]}, "guest_off_its_site_Å": 0.02, "largest_move_of_a_host_atom_Å": 0.06, "the_cell's_moment_μB": 0, "highest_filled_orbital": {"eV": 0.72, "percent_on_the_guest": 70}, "lowest_empty_orbital": {"eV": 1.87, "percent_on_the_guest": 64}}, "0": {"nearest_atoms_Å": {"Se": [2.57, 2.57, 2.57, 2.57]}, "guest_off_its_site_Å": 0.01, "largest_move_of_a_host_atom_Å": 0.1, "the_cell's_moment_μB": 5, "moment_on_the_guest_μB": 3.73, "highest_filled_orbital": {"eV": 0.99, "percent_on_the_guest": 57}, "lowest_empty_orbital": {"eV": 2.49, "percent_on_the_guest": 80}}}}, "HSE06": {"moments_and_shares": "Hirshfeld's and Voronoi's, in our DFT code", "nearest_atoms_of_the_replaced_atom_Å": {"Se": [2.47, 2.47, 2.47, 2.47]}, "by_charge": {"+3": {"nearest_atoms_Å": {"Se": [2.35, 2.37, 2.37, 2.37]}, "guest_off_its_site_Å": 0.03, "largest_move_of_a_host_atom_Å": 0.18, "the_cell's_moment_μB": 2, "moment_on_the_guest_μB": 1.33, "highest_filled_orbital": {"eV": -0.26, "percent_on_the_guest": 10}, "lowest_empty_orbital": {"eV": 1.3, "percent_on_the_guest": 52}}, "+2": {"nearest_atoms_Å": {"Se": [2.39, 2.4, 2.4, 2.4]}, "guest_off_its_site_Å": 0.02, "largest_move_of_a_host_atom_Å": 0.11, "the_cell's_moment_μB": 1, "moment_on_the_guest_μB": 0.73, "highest_filled_orbital": {"eV": 0.33, "percent_on_the_guest": 46}, "lowest_empty_orbital": {"eV": 1.51, "percent_on_the_guest": 56}}, "+1": {"nearest_atoms_Å": {"Se": [2.42, 2.42, 2.42, 2.42]}, "guest_off_its_site_Å": 0.02, "largest_move_of_a_host_atom_Å": 0.06, "the_cell's_moment_μB": 0, "highest_filled_orbital": {"eV": 0.58, "percent_on_the_guest": 52}, "lowest_empty_orbital": {"eV": 2.53, "percent_on_the_guest": 46}}, "0": {"nearest_atoms_Å": {"Se": [2.57, 2.57, 2.57, 2.57]}, "guest_off_its_site_Å": 0.01, "largest_move_of_a_host_atom_Å": 0.1, "the_cell's_moment_μB": 5, "moment_on_the_guest_μB": 3.87, "highest_filled_orbital": {"eV": 0.92, "percent_on_the_guest": 42}, "lowest_empty_orbital": {"eV": 3.27, "percent_on_the_guest": 63}}}}, "DD-RSH-CAM": {"moments_and_shares": "Hirshfeld's and Voronoi's, in our DFT code", "nearest_atoms_of_the_replaced_atom_Å": {"Se": [2.47, 2.47, 2.47, 2.47]}, "by_charge": {"+3": {"nearest_atoms_Å": {"Se": [2.34, 2.36, 2.36, 2.36]}, "guest_off_its_site_Å": 0.03, "largest_move_of_a_host_atom_Å": 0.17, "the_cell's_moment_μB": 2, "moment_on_the_guest_μB": 1.43, "highest_filled_orbital": {"eV": -0.31, "percent_on_the_guest": 4}, "lowest_empty_orbital": {"eV": 1.88, "percent_on_the_guest": 52}}, "+2": {"nearest_atoms_Å": {"Se": [2.39, 2.39, 2.39, 2.39]}, "guest_off_its_site_Å": 0.02, "largest_move_of_a_host_atom_Å": 0.11, "the_cell's_moment_μB": 1, "moment_on_the_guest_μB": 0.77, "highest_filled_orbital": {"eV": 0.25, "percent_on_the_guest": 42}, "lowest_empty_orbital": {"eV": 2.09, "percent_on_the_guest": 56}}, "+1": {"nearest_atoms_Å": {"Se": [2.41, 2.42, 2.42, 2.42]}, "guest_off_its_site_Å": 0.02, "largest_move_of_a_host_atom_Å": 0.06, "the_cell's_moment_μB": 0, "highest_filled_orbital": {"eV": 0.46, "percent_on_the_guest": 48}, "lowest_empty_orbital": {"eV": 3.13, "percent_on_the_guest": 46}}, "0": {"nearest_atoms_Å": {"Se": [2.58, 2.58, 2.58, 2.58]}, "guest_off_its_site_Å": 0.01, "largest_move_of_a_host_atom_Å": 0.11, "the_cell's_moment_μB": 5, "moment_on_the_guest_μB": 3.98, "highest_filled_orbital": {"eV": 0.83, "percent_on_the_guest": 38}, "lowest_empty_orbital": {"eV": 4.02, "percent_on_the_guest": 11}}}}}, "structure": {"host": {"relaxed_in": "r²SCAN", "relaxed_by": "our DFT code", "cell": {"a": 11.404}, "sites": [["Mg", "4a", 0, 0, 0], ["Zn", "4b", 0.5, 0.5, 0.5], ["Zn", "24g", 0.0001, 0.25, 0.25], ["Se", "16e", 0.128, 0.128, 0.128], ["Se", "16e", 0.6251, 0.6251, 0.6251]], "starting_structure": "an ordered model of a disordered alloy, made by putting other elements into a structure from the Materials Project or the Crystallography Open Database and relaxing it with the learned potential PET-OMat"}, "defect_in_r²SCAN": {"supercell_vectors_Å": [[0.0, 11.404, 0.0], [-11.404, 0.0, 0.0], [0.0, 0.0, 11.404]], "the_16_nearest_atoms_from_the_guest_by_charge_Å": {"+3": [["Se", -1.36, -1.36, 1.36], ["Se", 1.35, -1.4, -1.35], ["Se", -1.4, 1.35, -1.35], ["Se", 1.35, 1.35, 1.41], ["Zn", 2.91, 2.91, -0.08], ["Zn", 0.08, 2.91, -2.91], ["Zn", 2.91, 0.08, -2.92], ["Zn", -0.13, -2.96, -2.92], ["Zn", 2.92, -0.13, 2.96], ["Zn", -0.13, 2.92, 2.96], ["Zn", 2.92, -2.96, 0.13], ["Zn", -2.96, 2.92, 0.13], ["Zn", -2.96, -0.13, -2.92], ["Zn", -2.97, 0.09, 2.97], ["Zn", 0.09, -2.97, 2.97], ["Zn", -2.97, -2.97, -0.09]], "+2": [["Se", -1.36, -1.4, 1.4], ["Se", -1.38, 1.4, -1.4], ["Se", 1.37, 1.39, 1.42], ["Se", 1.37, -1.43, -1.39], ["Zn", 2.89, 2.88, -0.06], ["Zn", 2.89, 0.05, -2.89], ["Zn", 0.05, 2.9, -2.9], ["Zn", -2.91, -0.09, -2.89], ["Zn", -2.92, 2.88, 0.08], ["Zn", -0.08, 2.89, 2.91], ["Zn", 2.9, -0.09, 2.91], ["Zn", -0.08, -2.91, -2.89], ["Zn", 2.9, -2.92, 0.08], ["Zn", -2.91, -2.92, -0.06], ["Zn", -2.92, 0.05, 2.91], ["Zn", 0.06, -2.92, 2.91]], "+1": [["Se", -1.41, 1.4, -1.4], ["Se", 1.41, -1.42, -1.4], ["Se", 1.41, 1.4, 1.42], ["Se", -1.4, -1.42, 1.42], ["Zn", 0.03, 2.87, -2.87], ["Zn", -2.88, -0.05, -2.87], ["Zn", 2.88, 2.87, -0.02], ["Zn", -2.88, 2.87, 0.05], ["Zn", 2.88, 0.02, -2.87], ["Zn", -0.04, -2.89, -2.87], ["Zn", -0.04, 2.87, 2.89], ["Zn", 2.88, -2.89, 0.05], ["Zn", -2.88, -2.89, -0.03], ["Zn", 2.88, -0.05, 2.89], ["Zn", -2.89, 0.03, 2.89], ["Zn", 0.04, -2.89, 2.9]], "0": [["Se", -1.48, -1.48, 1.49], ["Se", 1.49, -1.49, -1.48], ["Se", -1.49, 1.49, -1.48], ["Se", 1.48, 1.48, 1.49], ["Zn", 0.0, 2.87, -2.87], ["Zn", 2.87, 0.0, -2.87], ["Zn", 2.87, 2.87, 0.0], ["Zn", -2.88, -0.01, -2.87], ["Zn", -0.01, -2.88, -2.87], ["Zn", 2.87, -0.01, 2.88], ["Zn", -0.01, 2.87, 2.88], ["Zn", 2.87, -2.88, 0.01], ["Zn", -2.88, 2.87, 0.01], ["Zn", -2.88, -2.88, 0.0], ["Zn", 0.0, -2.88, 2.88], ["Zn", -2.88, 0.0, 2.88]]}}}, "notes": {"on all the methods": ["Charges from +5 to −1 were calculated, in a supercell of 64 atoms whose images lie 11.4 Å apart. There, at one mean-value k-point, away from Γ, VASP relaxed 77 defect structures with PBEsol, and then, with r²SCAN, the best at each charge that the defect held. A relaxation stops, often at its first step in the second functional, once it is predicted to gain under 4 meV more in the first or 8 meV in the second (16 after its first step), and that gain is counted. One that runs out of steps may have up to 50 meV left. The size correction (after Kumagai and Oba) uses a static permittivity of 9.2. Of the structures in PBEsol, 16 began from random distortions on the reported site, at charges of +3, +2, +1 and 0. Where PBEsol left other forms near the best there, the lowest few were relaxed in r²SCAN too. That stage found no clearly lower state that is counted. Afterwards the best structure on the reported site was relaxed again in r²SCAN with another net moment: 4 μB at +1, 2 μB at −1 and 4 μB at −1. Such starting structures were picked by the spins that a hybrid or a second code had found in a first pass, by close d orbitals, or by the next charge's new spin. That gave a lower state, in the first supercell by 0.10 eV at −1 (from 0 to 4 μB). Each of two sites of Zn had its own search through the charges. The numbers here are for the site Zn1, on which the defect costs least in r²SCAN, to within 0.05 eV, at a charge of 0.", "The levels on the other site are only for information, and are from r²SCAN's energies in the first supercell, counted from HSE06's valence-band top. On Zn2 it costs 0.10 eV more in mid-gap, and has (+3/+2) at 0.24 eV; (+2/+1) at 0.73 eV; (+1/0) at 1.60 eV.", "Only the nearest neighbours are listed, so longer bonds may be left out.", "An element's sites are numbered in the order in which the structure lists them.", "Every value leaves out spin–orbit coupling, which in r²SCAN narrows the host's gap by 0.12 eV (6%). It is strong in the 5d shell of Re, so any level or spin that involves that shell is less sure.", "The host was relaxed with its symmetry kept. On a coarser k-mesh that both codes took, VASP's gap with the supercell's PAW files differs from our DFT code's in HSE06 by −0.019 eV (−0.7%), and in DD-RSH-CAM by −0.023 eV (−0.7%).", "DD-RSH-CAM's share of exact exchange comes from the electronic permittivity in r²SCAN, and wasn't made self-consistent. Fitted to the screening in the random-phase approximation on r²SCAN's bands, its inverse range is 1.22 Å⁻¹.", "The search can still miss a lower structure. In 91 settled defects of a random sample, twelve further random starting structures at each charge that they held lowered the least energy at some Fermi level by over 0.1 eV in 11, in r²SCAN's first supercell. The median of those falls was 0.4 eV (17% of the gap), and the largest 1.9 eV. Counting unstable charges too, 27 of 424 states fell by over 0.1 eV. This record's values include no such further random structures.", "To scale any error here, 0.1 eV is 4% of this crystal's gap in HSE06. The tests and other runs of ours that the methods' notes cite mostly used earlier builds of the programs."], "on r²SCAN": ["Aligned by the mean electrostatic potential, HSE06's valence-band top lies 0.34 eV below r²SCAN's, and its conduction-band bottom 0.20 eV above r²SCAN's, whose gap is 1.95 eV with the supercell's settings. Unless it is said below, a deep level stays put while those edges move, so its depth changes by that edge's shift.", "With r²SCAN, VASP also relaxed the states that are stable or nearly so in a larger supercell, of 128 atoms whose images lie 16.1 Å apart, and corrected them likewise. That changed their energies by +0.16 eV at +3, +0.09 eV at +2, +0.04 eV at +1 and +0.02 eV at 0. The results include those changes, while the structures and the relaxation that follows a capture are the first cell's. Any other charge takes the change of the nearest one that was repeated. Counting from the valence-band top, the first cell alone gave (+3/+2) at 0.29 eV; (+2/+1) at 0.69 eV; (+1/0) at 1.69 eV.", "No negative state was found to be stable in the gap (though the crossing (0/−1) lies only 0.40 eV inside the conduction band).", "At a charge of +3, with two unpaired electrons and 79% of the atoms' spin on one Re, it has 4 Se at 2.37 Å, where Zn had 4 Se at 2.47 Å. At a charge of +2, with one unpaired electron and 82% of the atoms' spin on one Re, it has 4 Se at 2.41 Å, where Zn had 4 Se at 2.47 Å. At a charge of +1, it has 4 Se at 2.44 Å, where Zn had 4 Se at 2.47 Å. At a charge of 0, with five unpaired electrons and 90% of the atoms' spin on one Re, it has 4 Se at 2.57 Å, where Zn had 4 Se at 2.47 Å.", "At a charge of +2 the defect can capture an electron from the conduction-band bottom, which frees 1.86 eV. The atoms then move, by 1.6 amu^½ Å in mass-weighted distance, and give 0.20 eV to phonons, so the emission peaks at 1.66 eV. Of that relaxation, 0.08 eV is the correction for the cell's size, mostly for the ions' polarisation beyond it. The motion and its forces are only those within the cell. By the forces that set off that motion, the phonons' mean energy is 23 meV, and so the Huang–Rhys factor is 8.6. That makes the band 0.16 eV wide at half its height in the cold, and 0.25 eV at 300 K. The two states' parabolas cross 3.4 eV up, which is the classical barrier to capture without light. Any error in HSE06's gap passes into these energies. Stiff modes rule the phonons' mean energy, so the Huang–Rhys factor is a lower bound. This isn't the light of a transition within Re's own d or f shells, which wasn't calculated. In our tests of an earlier version of this method in GaN, emission peaks were 0.15 to 0.9 eV too low, or 4 to 26% of its gap.", "Where Re has a partly filled d or f shell, its levels are less sure, since r²SCAN misplaces such a shell. That near the valence-band top, and at so high a charge, (+3/+2) may not lie in the gap at all, given the error of the correction for the cell's size.", "With the Fermi level at the valence-band top, the formation energy is 3.78 eV at a charge of +5. By these runs that charge is never stable, and in a larger cell the defect may not keep it.", "At a charge of +4, where it isn't stable, the last carriers may be the band's own, which only so small a cell holds near the defect. The size correction reaches 2.5 eV in the first supercell, so the energy at a charge of +4 and +3 is less sure. The level (+3/+2) lies inside r²SCAN's own valence band, and would leave the gap if it moved with that edge to HSE06's. HSE06 often makes so wide a gap too narrow, by a few tenths of an eV or, in the widest, by over 2 eV, so levels may lie further from one edge or both than is given, and one just inside the true gap may be missed. The edges' error also passes into the formation energies of charged states, and of those with a shallow or localised carrier.", "The formation energies count from the elements at 0 K, and not from a real growth, since a compound that limits that is held out so that predictions can be checked on it. So they don't tell how readily the defect forms, and may be below zero."], "on HSE06": ["Our DFT code then relaxed the perfect cell and 15 of the defect's structures in HSE06, on the same lattice. The perfect cell's atoms hardly moved. The valence-band top and the gap of 2.50 eV are HSE06's by our DFT code for the crystal's own cell, whose atoms were relaxed likewise, but on a k-mesh and with its symmetry kept. That hardly changed the gap.", "At each structure's end our DFT code searched for a lower electronic state, with the net spin free. The atoms were held in that search, so it can miss a state that is lower only once they have moved. For the states that count it found none more than 0.03 eV lower.", "With r²SCAN, VASP also relaxed the states that are stable or nearly so in a larger supercell, of 128 atoms whose images lie 16.1 Å apart, and corrected them likewise. That changed their energies by +0.16 eV at +3, +0.09 eV at +2, +0.04 eV at +1 and +0.02 eV at 0. HSE06 wasn't run in that cell, and its energies at those charges are given the same changes. Any other charge takes the change of the nearest one that was repeated.", "As the Fermi level rises through the gap, the defect's charge goes from +3 to +2, then +1, then 0. (+3/+2) lies 0.05 eV above the valence-band top and 2.45 eV below the conduction-band bottom. (+2/+1) lies 0.54 eV above the valence-band top and 1.95 eV below the conduction-band bottom. (+1/0) lies 1.48 eV above the valence-band top and 1.02 eV below the conduction-band bottom. No negative state was found to be stable in the gap.", "Counting from the valence-band top, the study from r²SCAN's energies, in the same gap, has (+3/+2) at 0.22 eV; (+2/+1) at 0.64 eV; (+1/0) at 1.68 eV.", "At a charge of +3, with two unpaired electrons and 66% of the atoms' spin on one Re, it has 4 Se at 2.36 Å, where Zn had 4 Se at 2.47 Å. At a charge of +2, with one unpaired electron and 72% of the atoms' spin on one Re, it has 4 Se at 2.39 Å, where Zn had 4 Se at 2.47 Å. At a charge of +1, it has 4 Se at 2.42 Å, where Zn had 4 Se at 2.47 Å. At a charge of 0, with five unpaired electrons and 77% of the atoms' spin on one Re, it has 4 Se at 2.57 Å, where Zn had 4 Se at 2.47 Å.", "The defect's own relaxation in HSE06 gained 0.06 eV at +5, 0.05 eV at +4, 0.01 eV at +3, 0.03 eV at +2, 0.03 eV at +1, 0.00 eV at 0 and 0.02 eV at −1.", "At a charge of +2 the defect can capture an electron from the conduction-band bottom, which frees 1.95 eV. The atoms then move, by 1.7 amu^½ Å in mass-weighted distance, and give 0.23 eV to phonons, so the emission peaks at 1.72 eV. Of that relaxation, 0.08 eV is the correction for the cell's size, mostly for the ions' polarisation beyond it. The motion and its forces are only those within the cell. By the forces that set off that motion, the phonons' mean energy is 23 meV, and so the Huang–Rhys factor is 9.7. That makes the band 0.17 eV wide at half its height in the cold, and 0.26 eV at 300 K. The two states' parabolas cross 3.3 eV up, which is the classical barrier to capture without light. Any error in HSE06's gap passes into these energies. Stiff modes rule the phonons' mean energy, so the Huang–Rhys factor is a lower bound. This isn't the light of a transition within Re's own d or f shells, which wasn't calculated. This hybrid's light, as it's calculated here, wasn't checked against measurement.", "Where Re has a partly filled d or f shell, its levels are less sure, since its starting structures and spins come from semilocal functionals, and a hybrid too can misplace such a shell. That near the valence-band top, and at so high a charge, (+3/+2) may not lie in the gap at all, given the error of the correction for the cell's size.", "HSE06 often makes so wide a gap too narrow, by a few tenths of an eV or, in the widest, by over 2 eV, so levels may lie further from one edge or both than is given, and one just inside the true gap may be missed."], "on DD-RSH-CAM": ["Our DFT code then relaxed the perfect cell and 15 of the defect's structures in DD-RSH-CAM, on the same lattice. The perfect cell's atoms moved by up to 0.01 Å, which gained 0.02 eV, and the defect's structures were given the same moves beforehand. The valence-band top and the gap of 3.20 eV are DD-RSH-CAM's by our DFT code for the crystal's own cell, whose atoms were relaxed likewise, but on a k-mesh and with its symmetry kept. That hardly changed the gap. DD-RSH-CAM's share of exact exchange falls from 100% at short range to 16% at long range, which is the inverse of the crystal's electronic permittivity, and is half way between at 0.4 Å.", "At each structure's end our DFT code searched for a lower electronic state, with the net spin free. The atoms were held in that search, so it can miss a state that is lower only once they have moved. For the states that count it found none more than 0.03 eV lower.", "With r²SCAN, VASP also relaxed the states that are stable or nearly so in a larger supercell, of 128 atoms whose images lie 16.1 Å apart, and corrected them likewise. That changed their energies by +0.16 eV at +3, +0.09 eV at +2, +0.04 eV at +1 and +0.02 eV at 0. DD-RSH-CAM wasn't run in that cell, and its energies at those charges are given the same changes. Any other charge takes the change of the nearest one that was repeated.", "As the Fermi level rises through the gap, the defect's charge goes from +3 to +2, then +1, then 0. (+3/+2) lies 0.27 eV above the valence-band top and 2.93 eV below the conduction-band bottom. (+2/+1) lies 0.77 eV above the valence-band top and 2.43 eV below the conduction-band bottom. (+1/0) lies 1.45 eV above the valence-band top and 1.75 eV below the conduction-band bottom. No negative state was found to be stable in the gap (though the crossing (0/−1) lies only 0.36 eV inside the conduction band).", "Counting from the valence-band top, the study from r²SCAN's energies, in HSE06's gap of 2.5 eV, has (+3/+2) at 0.22 eV; (+2/+1) at 0.64 eV; (+1/0) at 1.68 eV. That puts (+3/+2) 2.28 eV, (+2/+1) 1.86 eV and (+1/0) 0.82 eV below HSE06's conduction-band bottom.", "At a charge of +3, with two unpaired electrons and 71% of the atoms' spin on one Re, it has 4 Se at 2.35 Å, where Zn had 4 Se at 2.47 Å. At a charge of +2, with one unpaired electron and 76% of the atoms' spin on one Re, it has 4 Se at 2.39 Å, where Zn had 4 Se at 2.47 Å. At a charge of +1, it has 4 Se at 2.42 Å, where Zn had 4 Se at 2.47 Å. At a charge of 0, with five unpaired electrons and 80% of the atoms' spin on one Re, it has 4 Se at 2.58 Å, where Zn had 4 Se at 2.47 Å.", "The defect's own relaxation in DD-RSH-CAM gained 0.07 eV at +5, 0.05 eV at +4, 0.02 eV at +3, 0.04 eV at +2, 0.03 eV at +1, 0.00 eV at 0 and 0.02 eV at −1.", "At a charge of +2 the defect can capture an electron from the conduction-band bottom, which frees 2.43 eV. The atoms then move, by 1.6 amu^½ Å in mass-weighted distance, and give 0.24 eV to phonons, so the emission peaks at 2.19 eV. Of that relaxation, 0.08 eV is the correction for the cell's size, mostly for the ions' polarisation beyond it. The motion and its forces are only those within the cell. By the forces that set off that motion, the phonons' mean energy is 24 meV, and so the Huang–Rhys factor is 9.8. That makes the band 0.18 eV wide at half its height in the cold, and 0.27 eV at 300 K. The two states' parabolas cross 5.1 eV up, which is the classical barrier to capture without light. Any error in DD-RSH-CAM's gap passes into these energies. Stiff modes rule the phonons' mean energy, so the Huang–Rhys factor is a lower bound. This isn't the light of a transition within Re's own d or f shells, which wasn't calculated. This hybrid's light, as it's calculated here, wasn't checked against measurement.", "Where Re has a partly filled d or f shell, its levels are less sure, since its starting structures and spins come from semilocal functionals, and a hybrid too can misplace such a shell. That near the valence-band top, and at so high a charge, (+3/+2) may not lie in the gap at all, given the error of the correction for the cell's size."]}, "run_times": ["HSE06 single point, with a search for lower states, in our DFT code, 2 runs (64 atoms): 119 to 278 s each on 8 vCPUs (AMD EPYC).", "HSE06 relaxation, with a search for lower states, in our DFT code, 16 runs (64 atoms): 144 to 5,762 s each on 8 vCPUs (AMD EPYC, Intel Xeon).", "HSE06 band edges of the host in our DFT code, 2 runs (16 atoms): 53 to 92 s each on 16 vCPUs (Intel Xeon).", "HSE06 relaxation of the host's own cell in our DFT code (16 atoms): 105 s on 8 vCPUs (Intel Xeon).", "DD-RSH-CAM single point, with a search for lower states, in our DFT code, 2 runs (64 atoms): 210 to 599 s each on 8 vCPUs (AMD EPYC, Intel Xeon).", "DD-RSH-CAM relaxation, with a search for lower states, in our DFT code, 16 runs (64 atoms): 751 to 9,774 s each on 8 vCPUs (AMD EPYC, Intel Xeon).", "DD-RSH-CAM band edges of the host in our DFT code, 2 runs (16 atoms): 64 to 142 s each on 16 vCPUs (AMD EPYC, Intel Xeon).", "DD-RSH-CAM relaxation of the host's own cell in our DFT code (16 atoms): 224 s on 8 vCPUs (Intel Xeon).", "HSE06 single point of a reference in our DFT code, 2 runs (2 atoms): 20 to 24 s each on 8 vCPUs (AMD EPYC).", "r²SCAN single point, with a search for lower states, in our DFT code, 5 runs (64 atoms): 57 to 681 s each on 8 vCPUs (AMD EPYC, Intel Xeon).", "r²SCAN single point of a reference in our DFT code, 2 runs (2 atoms): 4 to 17 s each on 8 vCPUs (AMD EPYC, Intel Xeon).", "G₀W₀ of the host in our DFT code (16 atoms): 23 s on 16 vCPUs (AMD EPYC).", "G₀W₀ of a doped supercell in our DFT code (64 atoms): 88 s on 16 vCPUs (AMD EPYC)."]}